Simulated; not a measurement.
{"formula": "YAl3(BO3)4", "space_group": "R32", "property": "electric field gradients and quadrupole couplings", "method": {"name": "r²SCAN", "program": "dft", "known_error": "In our tests on 74 crystals, 83 quadrupole couplings of various elements lay typically 10% from the measured ones, and within 25% four times in five, though small ones can be far off."}, "notes": ["The gradients are for atoms at rest. Vzz is the tensor's principal value of largest size. A coupling is the size of eQVzz/h, for the isotope's tabulated quadrupole moment Q (Stone, IAEA, INDC(NDS)-0833, 2021). A site's number counts its element's sites in the structure's order.", "The remaining notes are on the crystal's structure and ground state.", "The gap in r²SCAN is typically 20 to 30% too narrow, by our tests."], "caution": "Some of these results are doubtful; see the notes after them.", "values": {"sites": {"Y": {"Vzz_1e21_V_per_m2": -4.74, "asymmetry": 0.0}, "Al": {"Vzz_1e21_V_per_m2": -0.34, "asymmetry": 0.55, "Vzz_axis": "at 46° to its shortest bond (to O)", "isotope": "27Al", "quadrupole_coupling_size_MHz": 1.2, "highest_NQR_line_MHz": 0.341}, "B1": {"Vzz_1e21_V_per_m2": 2.98, "asymmetry": 0.0, "isotope": "11B", "quadrupole_coupling_size_MHz": 2.93, "highest_NQR_line_MHz": 1.46}, "B2": {"Vzz_1e21_V_per_m2": 2.84, "asymmetry": 0.07, "isotope": "11B", "quadrupole_coupling_size_MHz": 2.78, "highest_NQR_line_MHz": 1.39}, "O1": {"Vzz_1e21_V_per_m2": -8.38, "asymmetry": 0.65, "isotope": "17O", "quadrupole_coupling_size_MHz": 5.19, "highest_NQR_line_MHz": 1.45}, "O2": {"Vzz_1e21_V_per_m2": -6.22, "asymmetry": 0.87, "isotope": "17O", "quadrupole_coupling_size_MHz": 3.85, "highest_NQR_line_MHz": 1.04}, "O3": {"Vzz_1e21_V_per_m2": -6.42, "asymmetry": 0.91, "isotope": "17O", "quadrupole_coupling_size_MHz": 3.98, "highest_NQR_line_MHz": 1.07}}}, "structure": {"cell": {"a": 9.286, "c": 7.224}, "sites": [["Y", "3a", 0, 0, 0], ["Al", "9d", 0.4441, 0, 0], ["B", "3b", 0, 0, 0.5], ["B", "9e", 0.557, 0, 0.5], ["O", "9e", 0.1488, 0, 0.5], ["O", "9e", 0.4087, 0, 0.5], ["O", "18f", 0.0332, 0.816, 0.1881]], "relaxed_in": "r²SCAN", "starting_structure": "a calculated one from the Materials Project"}, "ground_state": {"method": "r²SCAN", "program": "dft", "energy_above_hull_meV_per_atom": 0, "magnetic_order": "none"}, "notes_on_the_results": {"notes": ["By Löwdin's projections, Al's p orbital along the axis of Vzz holds 0.42 electrons, and the two across it 0.39 each on average. These counts move charge from anions to cations, so they compare only between sites with like neighbours, and to about 0.03 electron. So small an imbalance says little about the gradient.", "Where the asymmetry is near 1, Vzz's sign and axis say little."]}, "run_times": {"this_property": ["r²SCAN single point with electric field gradients (20 atoms, 208 k-points): 18 s on 4 vCPUs (Intel Xeon).", "r²SCAN single point (20 atoms, 208 k-points): 12 s on 4 vCPUs (AMD EPYC).", "Together these used 2.0 vCPU-minutes."]}}